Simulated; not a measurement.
{"formula": "Sc4Cu3Ag", "space_group": "Pmmm", "property": "optical response and colour of a metal", "method": {"name": "r²SCAN", "program": "dft", "known_error": "In our tests on 21 metals, its reflectance near 633 nm missed the measured one by 4 percentage points in the median, but by 19 to 28 in copper, TiN and AuAl₂, and in an earlier test by 38 in VN."}, "notes": ["The spectrum is that of independent particles, without local fields or spin–orbit coupling. The free electrons' damping isn't calculated, but taken as 0.1 eV. The transitions between bands are smeared by 0.1 eV, and their lifetimes, which would smooth peaks and dips, are left out.", "A reflectance is a flat surface's at normal incidence, and the colour is that of its mirror reflection in daylight. They and ε are means over polarisations. The film is free-standing and has that mean ε, and the sunlight is AM1.5G. The sphere is far smaller than the wavelength, and a value for a range is a mean over photon energy. The dip is the lowest clear local minimum from 390 to 750 nm, and its place is only rough.", "r²SCAN puts the filled d bands of Cu too high, so any transitions from them begin too low, in a true metal by some tenths of an eV.", "The lowest plasmon is taken as the first energy at which ε₁ rises through zero with an ε₂ under 2, or under 5 if that zero is sharp. The strongest peak of energy loss can lie far higher. Over 8 eV ε₁ often grazes zero, so the plasmon can be many eV wide, and another zero could have counted. Its energy hasn't been tested against measurement."], "values": {"unscreened_plasma_energy_of_free_electrons_eV": 5.2, "least_unscreened_plasma_energy_over_polarisations_eV": 5.12, "polarisation_of_plasmon_and_onset": "none, as they are those of the mean ε", "lowest_plasmon_eV": 12.45, "interband_onset_eV": null, "reflectance_percent": {"450 nm": 31, "550 nm": 36, "633 nm": 46, "650 nm": 48}, "permittivity_at_633_nm": {"ε1": -2.6, "ε2": 6.8}, "dip_in_reflectance": {"wavelength_nm": 480, "reflectance_percent": 28}, "interband_ε2": {"0.5 eV": 79, "0.75 eV": 25, "1 eV": 9.6, "1.25 eV": 7.3, "1.5 eV": 6.4, "2 eV": 6.5, "3 eV": 8.2, "5 eV": 8.2}, "plasmonic_quality_−ε1/ε2_at_633_nm": 0.38, "colour_CIELAB": {"L*": 67, "a*": 9, "b*": 8, "C*": 12}, "sunlight_absorbed_by_an_opaque_piece_percent": 40, "daylight_through_a_10_nm_film_percent": 54, "width_of_hyperbolic_range_eV": 0.0, "absorption_of_a_small_sphere_in_water_um2_per_um3": {"400 to 700 nm": 26, "700 to 1350 nm": 9.5}, "mean_interband_ε2_from_800_to_2500_nm": 19}, "structure": {"cell": {"a": 3.291, "b": 4.652, "c": 9.26}, "sites": [["Sc", "1a", 0, 0, 0], ["Sc", "1c", 0, 0, 0.5], ["Sc", "2r", 0, 0.5, 0.2389], ["Cu", "1f", 0.5, 0.5, 0], ["Cu", "2s", 0.5, 0, 0.2492], ["Ag", "1h", 0.5, 0.5, 0.5]], "relaxed_in": "r²SCAN", "starting_structure": "a calculated one from the Alexandria database"}, "ground_state": {"method": "r²SCAN", "program": "dft", "energy_above_hull_meV_per_atom": 14, "magnetic_order": "none"}, "notes_on_the_results": {"notes": ["The free electrons' plasma energy is 5.20 eV (5.3 along a, 5.2 along b and 5.1 along c). The mean ε₁ first rises through zero at 2.30 eV, but with an ε₂ of 6.1 that is too damped to count as a plasmon. The lowest zero that is sharp, or has little loss, is the plasmon at 12.45 eV.", "Up to 8 eV, the mean ε₂ of the transitions between bands has local peaks of 10 at 3.8 eV and 9.5 at 5.3 eV. It is already over 1 at 0.3 eV, the lowest energy that is looked at, so no onset is given. A clear window, in which it stays under 1 just above the plasmon, is looked for only where the plasmon lies under 5 eV.", "Between 0.5 and 5 eV, a small sphere of it in water absorbs with its most prominent peak at 2.17 eV, where its cross-section for each volume is 31 μm² per μm³ and ε is −1.0 + 6.4i. By 5 eV that cross-section has risen further, to 43. The sphere's plasmon needs ε₁ near −3.5 and a small ε₂.", "From 4.13 eV to 4.22 eV, ε₁ is negative for one polarisation and positive for another. But to count as hyperbolic it has to be larger in size than ε₂ in both, and no such range is 0.05 eV wide. Within that stretch it comes nearest at 4.18 eV, where ε is −0.27 + 6.8i along a, −0.14 + 7.3i along b and 0.30 + 7.3i along c.", "The remaining notes are on the crystal's structure and ground state.", "Another structure of this formula, one built by analogy with a form of Sc₄PdCu₃, in space group P4/mmm, lies 11 meV per atom below the crystal."]}, "run_times": {"this_property": ["r²SCAN single point with independent-particle optics (8 atoms, 420 k-points, 210-point k-mesh for the optics, 126 bands, k·p interpolation between the k-points): 73 s on 4 vCPUs (AMD EPYC)."]}}